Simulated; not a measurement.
{"what": "the Al 2p XPS line, atom by atom", "series": ["the Al 2p line in this stack, by the atom's bonds and depth, with typical atoms of the commonest and the most unlike bondings", "the core lines of Al₂O₃ on GaN(0001) and of stacks of the same bonding, by the channel's share of Al", "the Al 2p line of Al in each bonding at an interface, from that of the amorphous Al₂O₃ there, by the stack"], "stack": "Al₂O₃ on GaN(0001)", "model": "The clean cell has 285 atoms and is 11.5 × 11.5 Å in the plane. It repeats 13 Å of GaN and 11 Å of amorphous Al₂O₃, with no vacuum. The cell is a periodic stack of 13 Å of GaN(0001), at its own r²SCAN lattice in the plane, and 11 Å of amorphous Al₂O₃, of about 3.2 g/cm³. The channel's two faces have 14 Ga–O, 12 N–Al, 3 N–H and 1 Ga–H bonds. The film has just enough oxygen to close every shell. The learned potentials NEP89 and PET-MAD melted the film and cooled it over about 110 ps, with restraints that kept the faces' chosen bonds, the layers and a small dipole, and hindered its crystallising. It was chosen from several such quenches for a clean gap and a weak field in the channel, in r²SCAN. r²SCAN made and undid 24 defects in it, to let it settle, and relaxed its atoms and its period. A real interface has many local structures, and this is only one model. The disorder of so small a cell leaves a built-in field of about 0.9 V/nm in the film, in HSE06, which shifts its levels with depth. The Al₂O₃ has partly ordered, following the crystal, with its O in five planes, so it is no true glass, though its band edges are taken as the glass's.", "method": "XPS binding energies by ΔSCF in VASP 6.6.1, with plane waves to 420 eV and PAW potentials, in the screened hybrid HSE06, the meta-GGA r²SCAN and the GGA PBEsol, each self-consistent. A binding energy is the total energy with one core electron taken from one atom, less the ground state's, with the atoms held. The valence electrons relax about the hole. The hole is spherical and has no spin, and the other core electrons are frozen, so there are no multiplets, spin–orbit splittings, satellites or widths. The structures were relaxed beforehand in our DFT code's HSE06. The runs have the one k-point (¼, ¼, ¼). The electron leaves the cell, and the hole's periodic images are removed by this study's own solution of Komsa and Pasquarello's model, with the layers' calculated optical permittivities. That leaves a lone hole at its nearest interface, with the thick layer on each side going on for ever, and with any layer of under 8.5 Å between them as it is. No layer has free carriers. The PAW files are Al_GW, Ga_d, H, N and O. VASP's warning from BRMIX comes once, as a charged cell's run starts from neutral atoms' densities, and is harmless there. Where mixing didn't settle, a run went on by direct minimisation, and any error from FEXCP is that first try's.", "known_errors": "Against measurements, this study's HSE06 values (r²SCAN's at metals) were off on average by 0.32 eV (28.4%) in 55 shifts of atoms at interfaces or defects (with the right sign in 50 of the 51 of 0.3 eV or more), 0.33 eV (12.1%) in 16 shifts between layers (with the right sign in 16 of the 16 of 0.3 eV or more) and 0.42 eV (42% of a typical shift of 1 eV) in 38 lines counted from another element's or from a metal's Fermi level. Our marks are 25% with nine right signs in ten for each of the first two groups, and 0.5 eV for the third. By those, the first misses. Without GeO₂'s values, whose miss led us to change Ge's PAW file, the first group was 0.29 eV (26.6%) off, and the first misses. 49 more measured values have no calculated one. A measured peak's assignment to a bonding is itself often inferred, and some were measured on another shell, as Ga's and Ge's 3d. As a test of the frozen core, HSE06's shifts between gas molecules were set against all-electron ΔSCF in PySCF: Al 2p was, on average over 2 shifts, 0.15 eV (12%) off. In r²SCAN, a cell of twice the area moved six shifts in three clean stacks by up to 0.04 eV (4% of a shift of 1 eV), and a 4 × 4 mesh of k-points by up to 0.01. A shift between two layers includes this model's interface dipole. Its error can only be judged from the band offsets, which have the functional's own error too. In our DFT code's HSE06 its barrier for holes from GaN into amorphous Al₂O₃, at its (0001) face, is 0.65 eV (60%) under the median of 5 laboratories' measurements, which span 1.4 eV. In our DFT code's HSE06 its barrier for holes from GaN into amorphous Al₂O₃, at its (000-1) face, is 0.56 eV (28%) under one laboratory's measurement.", "conventions": "A shift is positive where the binding energy is higher, and counts from a layer's mean line in the clean stack: Al 2p from that of the amorphous Al₂O₃. A mean line is that of the layer's regular inner atoms, with their mean initial state and the mean screening of up to three of them. A shift's initial-state part is that of the core's Kohn–Sham level in the ground state, and its final-state part is the rest, which comes from how the hole is screened. Each binding energy is calculated as a difference from the same line in a gas, and put on an absolute scale by the measured Al 2p at 79.33 eV in Al(C₅H₇O₂)₃ (as given in Schaaf, Lawrence Berkeley Laboratory preprint LBL-4176, 1975, on an old scale that is probably about 0.2 eV low). A shift uses no measured value. The valence edge of GaN is its bulk's, at the layer's middle in the clean stack, in each functional's own bands, and a crystal's includes spin–orbit coupling. Its distance from this cell's last filled level is our DFT code's, with r²SCAN's for PBEsol. A measurement from the Fermi level is higher by that level's height over the edge. An IAO charge is an atom's charge in our DFT code's intrinsic atomic orbitals, in HSE06, without the hole. Atoms keep their numbers in the clean stack. A depth counts from the plane that divides two layers, which an interface's own atoms can lie on either side of. Interface 1 is the Ga face, (0001), of GaN under Al₂O₃. Interface 2 is the N face, (000-1), of GaN under Al₂O₃.", "mean_lines": [{"line": "Al 2p", "layer": "amorphous Al₂O₃", "inner_atoms": 27, "of_which_a_hole_counts_in_the_mean": 3, "shift_eV": "the zero", "Al 2p binding energy from the valence edge of GaN, eV": {"HSE06": 72.97, "r²SCAN": 73.52, "PBEsol": 73.71}, "standard_deviation_of_their_initial_state_shifts_in_PBEsol_eV": 0.35, "slope_of_the_layer's_initial_state_shifts_along_z_in_PBEsol_eV_per_nm": 0.7, "part of the line that is screening by the other layers, in the continuum model, eV": -0.1}], "atoms_with_a_hole": [{"atom": "Al200", "place": "1.7 Å into the amorphous Al₂O₃ from interface 1", "bonds_angstrom": {"O162": 1.86, "O278": 1.88, "O161": 1.895, "O157": 1.899, "O177": 1.98, "O232": 1.986}, "iao_charge": 1.29, "Al 2p shift, eV": {"HSE06": -0.56, "r²SCAN": -0.53, "PBEsol": -0.56}, "parts_of_PBEsol's_shift_eV": {"initial_state": -0.38, "final_state": -0.18}}, {"atom": "Al209", "place": "4.6 Å into the amorphous Al₂O₃ from interface 1", "bonds_angstrom": {"O217": 1.715, "O239": 1.753, "O233": 1.791, "O234": 1.815}, "iao_charge": 1.35, "Al 2p shift, eV": {"HSE06": -0.2, "r²SCAN": -0.21, "PBEsol": -0.18}, "parts_of_PBEsol's_shift_eV": {"initial_state": -0.17, "final_state": -0.01}}, {"atom": "Al178", "place": "4.8 Å into the amorphous Al₂O₃ from interface 1", "bonds_angstrom": {"O197": 1.758, "O170": 1.785, "O207": 1.836, "O281": 1.85}, "iao_charge": 1.37, "Al 2p shift, eV": {"HSE06": 0.4, "r²SCAN": 0.38, "PBEsol": 0.37}, "parts_of_PBEsol's_shift_eV": {"initial_state": 0.33, "final_state": 0.04}}, {"atom": "Al247", "place": "4.8 Å into the amorphous Al₂O₃ from interface 2", "bonds_angstrom": {"O284": 1.704, "O258": 1.719, "O229": 1.762, "O256": 1.777}, "iao_charge": 1.37, "Al 2p shift, eV": {"HSE06": -0.59, "r²SCAN": -0.59, "PBEsol": -0.53}, "parts_of_PBEsol's_shift_eV": {"initial_state": -0.64, "final_state": 0.11}}, {"atom": "Al173", "place": "3.9 Å into the amorphous Al₂O₃ from interface 2", "bonds_angstrom": {"O201": 1.765, "O172": 1.828, "O221": 1.831, "O265": 1.913, "O263": 2.202}, "iao_charge": 1.32, "Al 2p shift, eV": {"HSE06": 0.28, "r²SCAN": 0.27, "PBEsol": 0.26}, "parts_of_PBEsol's_shift_eV": {"initial_state": 0.3, "final_state": -0.04}}, {"atom": "Al248", "place": "3.6 Å into the amorphous Al₂O₃ from interface 2", "bonds_angstrom": {"O193": 1.777, "O263": 1.784, "O281": 1.816, "O254": 1.95, "O221": 2.002}, "iao_charge": 1.31, "Al 2p shift, eV": {"HSE06": -0.23, "r²SCAN": -0.22, "PBEsol": -0.21}, "parts_of_PBEsol's_shift_eV": {"initial_state": -0.19, "final_state": -0.02}}, {"atom": "Al183", "place": "1.0 Å into the amorphous Al₂O₃ from interface 2", "bonds_angstrom": {"O187": 1.809, "O216": 1.813, "O270": 1.858, "N12": 1.941, "O184": 1.954}, "iao_charge": 1.26, "Al 2p shift, eV": {"HSE06": 0.01, "r²SCAN": 0.01, "PBEsol": 0.0}, "parts_of_PBEsol's_shift_eV": {"initial_state": 0.26, "final_state": -0.26}}, {"atom": "Al280", "place": "0.9 Å into the amorphous Al₂O₃ from interface 2", "bonds_angstrom": {"O245": 1.758, "O198": 1.794, "O270": 1.797, "N8": 1.862}, "iao_charge": 1.27, "Al 2p shift, eV": {"HSE06": -0.22, "r²SCAN": -0.22, "PBEsol": -0.2}, "parts_of_PBEsol's_shift_eV": {"initial_state": 0.06, "final_state": -0.26}}], "agreement_of_the_functionals_on_those_shifts": {"margin": 0.1, "all methods": {"on_each_atom's_sign": {"agree": 7, "disagree": 0, "too_close_to_tell": 1}, "on_each_pair's_order": {"agree": 24, "disagree": 0, "too_close_to_tell": 4}}, "r²SCAN against HSE06": {"on_each_atom's_sign": {"agree": 7, "disagree": 0, "too_close_to_tell": 1}, "on_each_pair's_order": {"agree": 24, "disagree": 0, "too_close_to_tell": 4}, "mean_difference": 0.0, "mean_absolute_difference_as_percent_of_the_mean_size": 3.2, "mean_absolute_difference_in_changes_between_atoms_as_percent_of_their_mean_size": 4.0}, "PBEsol against HSE06": {"on_each_atom's_sign": {"agree": 7, "disagree": 0, "too_close_to_tell": 1}, "on_each_pair's_order": {"agree": 24, "disagree": 0, "too_close_to_tell": 4}, "mean_difference": 0.0075, "mean_absolute_difference_as_percent_of_the_mean_size": 7.2, "mean_absolute_difference_in_changes_between_atoms_as_percent_of_their_mean_size": 7.9}}, "PBEsol's initial-state shifts of all the Al atoms, with no hole": [{"layer": "amorphous Al₂O₃", "bonded_to": "three O and one N", "atoms": 7, "mean_eV": 0.04, "range_eV": [-0.13, 0.21]}, {"layer": "amorphous Al₂O₃", "bonded_to": "four O and one N", "atoms": 5, "mean_eV": 0.36, "range_eV": [0.1, 0.7]}, {"layer": "amorphous Al₂O₃", "bonded_to": "four O", "atoms": 16, "mean_eV": -0.15, "range_eV": [-0.64, 0.33]}, {"layer": "amorphous Al₂O₃", "bonded_to": "five O", "atoms": 21, "mean_eV": 0.07, "range_eV": [-0.47, 0.72]}, {"layer": "amorphous Al₂O₃", "bonded_to": "six O", "atoms": 3, "mean_eV": -0.09, "range_eV": [-0.38, 0.28]}], "median minutes for one hole on 32 CPUs, with each functional starting from the last one's orbitals": {"PBEsol": 4.8, "r²SCAN": 4.8, "HSE06": 41.4}, "run_times": ["single points of the ground state in VASP, in PBEsol, then r²SCAN, then HSE06 (285 atoms): 4,113 s on 32 vCPUs (AMD EPYC).", "single points with a core hole in VASP, in PBEsol, then r²SCAN, then HSE06, 8 runs (285 atoms): 2,356 to 3,848 s each on 32 vCPUs (AMD EPYC, Intel Xeon)."]}